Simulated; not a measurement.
{"formula": "Cs3PuCl7", "space_group": "Cm", "property": "Bader charges", "method": {"name": "r²SCAN+U (U = 1 eV on Pu), with Bader's analysis of the density", "program": "our DFT code", "known_error": "In our tests on over 100 crystals, our DFT code's and VASP's mean charges of an element differed by 0.01 e in the median, and by about 0.3 e at most, in perchlorates, where our DFT code's match a calculation with all the electrons."}, "notes": ["Sites are numbered by element in the order of the structure's list, and are given only where an element's atoms differ by 0.05 e or more.", "A Bader charge is not an oxidation state: in a salt it's usually smaller, and in an alloy it also counts how the atoms share the space.", "Our own script averages the atoms' charges, and gives any maximum of the density on a bond between two like atoms of a non-metal or metalloid to those atoms.", "The values leave out spin–orbit coupling.", "The remaining notes are on the crystal's structure and ground state.", "r²SCAN+U can choose the wrong magnetic order, or give one to a crystal that really has none."], "caution": "The crystal's structure or ground state is in some doubt; see the notes after the results.", "structure": {"cell": {"a": 9.464, "b": 10.11, "c": 9.27, "beta": 109.78}, "sites": [["Cs", "2a", 0, 0, 0], ["Cs", "4b", 0.0864, 0.2622, 0.5427], ["Pu", "2a", 0.5006, 0, 0.0622], ["Cl", "2a", 0.3817, 0, 0.283], ["Cl", "2a", 0.5992, 0, 0.8301], ["Cl", "2a", 0.8841, 0, 0.6135], ["Cl", "4b", 0.1872, 0.3194, 0.2139], ["Cl", "4b", 0.3087, 0.1773, 0.9103]], "relaxed_in": "r²SCAN+U (U = 1 eV on Pu)", "starting_structure": "a calculated one from the Alexandria database"}, "values": {"mean_charges_e": {"Cs": 0.89, "Pu": 2.3, "Cl": -0.71}, "charges_of_unlike_sites_e": {"Cl1": -0.71, "Cl2": -0.69, "Cl3": -0.85, "Cl4": -0.67, "Cl5": -0.68}, "mean_basin_volumes_Å3": {"Cs": 39.7, "Pu": 18.0, "Cl": 35.5}}, "ground_state": {"method": "r²SCAN+U", "program": "our DFT code", "energy_above_hull_meV_per_atom": 48, "magnetic_order": "ferromagnetic", "kind_of_order_is_decided_in_this_method": false}, "notes_on_the_results": {"notes": ["The basins leave out 8% of the cell, where the density is under 0.001 electrons per bohr³.", "The remaining notes are on the crystal's structure and ground state.", "The ground state's moments on plutonium are the spins alone, without the orbital moments that spin–orbit coupling brings. The real moments on plutonium, and their order, may be quite different, or they may vanish.", "The magnetic order is undecided, since the lowest states are too close to rank with confidence."]}, "run_times": {"this_property": ["Our DFT code, r²SCAN+U single point with Bader charges (11 atoms, 96 k-points, spin-polarised): 51 s on 16 vCPUs (Intel Xeon)."]}}